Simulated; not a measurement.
{"formula": "NaBaScSi2O7", "space_group": "P2_1/m", "property": "effective masses", "method": {"name": "r²SCAN without spin–orbit coupling or phonons, as the bare bands' conductivity masses, averaged over each edge's carriers at 300 K", "program": "The DFT code and BoltzTraP2 26.3.1", "known_error": "In our tests against HSE06 with spin–orbit coupling, r²SCAN's mean masses were 8% off for the electrons of 12 semiconductors and 13% off for the holes of nine, which were mostly too light."}, "notes": ["A carrier's mass is the harmonic mean over directions.", "The distance to the next band is the least at one k-point, among the states within 0.1 eV of the edge.", "The remaining notes are on the crystal's structure and ground state.", "The gap in r²SCAN is typically 20 to 30% too narrow, by our tests."], "structure": {"cell": {"a": 6.84, "b": 5.637, "c": 8.822, "beta": 109.45}, "sites": [["Na", "2e", 0.2285, 0.25, 0.0042], ["Ba", "2e", 0.206, 0.25, 0.5343], ["Sc", "2e", 0.8001, 0.25, 0.7335], ["Si", "2e", 0.5522, 0.25, 0.3193], ["Si", "2e", 0.8584, 0.25, 0.1562], ["O", "2e", 0.6129, 0.25, 0.1515], ["O", "2e", 0.763, 0.25, 0.4752], ["O", "2e", 0.8645, 0.25, 0.9757], ["O", "4f", 0.036, 0.5092, 0.7489], ["O", "4f", 0.4183, 0.0139, 0.3146]], "relaxed_in": "r²SCAN", "starting_structure": "a measured one from the Crystallography Open Database"}, "values": {"electron_mass_mₑ": 0.59, "electron_masses_by_direction_mₑ": {"at 5° from the normal to the ab plane": 0.53, "along b": 0.61, "at 5° from a": 0.62}, "electron_density_of_states_mass_mₑ": 0.57, "effective_density_of_conduction_states_at_300_K_per_cm3": 1.1e+19, "conduction_bottom_at": "Γ", "distance_to_the_next_conduction_band_eV": 0.15, "hole_mass_mₑ": 2.9, "hole_masses_by_direction_mₑ": {"along b": 1.8, "at 9° from [101]": 3.5, "at 6° from [10−1]": 5.1}, "hole_density_of_states_mass_mₑ": 4.5, "effective_density_of_valence_states_at_300_K_per_cm3": 2.4e+20, "valence_top_at": "Γ", "distance_to_the_next_valence_band_eV": 0.01}, "ground_state": {"method": "r²SCAN", "program": "dft", "energy_above_hull_meV_per_atom": 0, "magnetic_order": "none"}, "run_times": {"this_property": ["r²SCAN single point with band energies, 5 runs (24 atoms, 36 k-points): from 10 s (bands at 53 k-points) to 24 s (bands at 320 k-points) on 16 vCPUs (AMD EPYC), summing to 90 s.", "BoltzTraP2, band interpolation and Boltzmann transport (24 atoms, 10 bands, 551 irreducible k-points): 6 s on 4 vCPUs (Intel Xeon).", "Together these used 24 vCPU-minutes."]}}